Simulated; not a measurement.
{"formula": "RbKCl2F2", "space_group": "I4mm", "property": "Bader charges", "method": {"name": "r²SCAN, with Bader's analysis of the density", "program": "our DFT code", "known_error": "In our tests on over 100 crystals, our DFT code's and VASP's mean charges of an element differed by 0.01 e in the median, and by about 0.3 e at most, in perchlorates, where our DFT code's match a calculation with all the electrons."}, "notes": ["Sites are numbered by element in the order of the structure's list, and are given only where an element's atoms differ by 0.05 e or more.", "A Bader charge is not an oxidation state: in a salt it's usually smaller, and in an alloy it also counts how the atoms share the space.", "Our own script averages the atoms' charges, and gives any maximum of the density on a bond between two like atoms of a non-metal or metalloid to those atoms.", "The remaining notes are on the crystal's structure and ground state.", "The gap of a halide in r²SCAN is typically 25 to 35% too narrow, by our tests."], "structure": {"cell": {"a": 3.879, "c": 18.637}, "sites": [["Rb", "2a", 0, 0, 0], ["K", "2a", 0, 0, 0.3398], ["Cl", "2a", 0, 0, 0.6141], ["Cl", "2a", 0, 0, 0.7262], ["F", "2a", 0, 0, 0.478], ["F", "2a", 0, 0, 0.8504]], "relaxed_in": "r²SCAN", "starting_structure": "a calculated one from the Open Quantum Materials Database"}, "values": {"mean_charges_e": {"Rb": 0.89, "K": 0.89, "Cl": -0.09, "F": -0.8}, "charges_of_unlike_sites_e": {"Cl1": -0.12, "Cl2": -0.05}, "mean_basin_volumes_Å3": {"Rb": 25.0, "K": 20.5, "Cl": 28.7, "F": 16.8}}, "ground_state": {"method": "r²SCAN", "program": "our DFT code", "energy_above_hull_meV_per_atom": 5, "magnetic_order": "none"}, "notes_on_the_results": {"notes": ["The basins leave out 3% of the cell, where the density is under 0.001 electrons per bohr³."]}, "run_times": {"this_property": ["Our DFT code, r²SCAN single point with Bader charges (6 atoms, 256 k-points): 16 s on 4 vCPUs (Intel Xeon)."]}}